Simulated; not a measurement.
{"formula": "NaLiVBr6", "space_group": "C2", "property": "refractive index and optical absorption", "method": {"name": "r²SCAN+U+rVV10 by independent particles, moved to HSE06's gap, without excitons, local fields, phonons or spin–orbit coupling", "program": "dft", "known_error": "We have no test on magnets, and in our tests on 54 other crystals with direct gaps over 1.2 eV, it missed the refractive index measured below the gap by 3% on average."}, "notes": ["HSE06 can hold up moments and open a false gap in a compound that is really a metal, as many with one d electron or a mixed valence are.", "The onsets share the error of HSE06's gap. In our tests on 44 magnetic insulators of 3d metals, HSE06 missed the measured gap, mostly an edge of absorption, by 0.7 eV on average, and was usually too wide.", "Coordinates of k are in the reciprocal axes of the conventional cell.", "The remaining notes are on the crystal's structure and ground state.", "The crystal's structure is within 0.1 Å of space group P312.", "In our tests on five chlorides and bromides, the gap in r²SCAN with a U was up to 1.5 eV too narrow.", "r²SCAN+U+rVV10 can choose the wrong magnetic order, or give one to a crystal that really has none.", "A U can give moments to a compound with one d electron that really has none, as it does the metal SrVO₃, and VO₂, whose ions really pair.", "With a U, an order of the d orbitals can distort a crystal far more than it really does."], "caution": "Some of these results are doubtful; see the notes after them.", "structure": {"cell": {"a": 6.639, "b": 11.47, "c": 6.242, "beta": 90.42}, "sites": [["Na", "2a", 0, 0, 0], ["Li", "2b", 0, 0.668, 0.5], ["V", "2b", 0, 0.3332, 0.5], ["Br", "4c", 0.14, 0.4916, 0.7311], ["Br", "4c", 0.1652, 0.1873, 0.7317], ["Br", "4c", 0.193, 0.827, 0.7296]], "relaxed_in": "r²SCAN+U+rVV10 (U = 1 eV on V)", "starting_structure": "a calculated one from the Alexandria database"}, "values": {"refractive_index_at_long_wavelengths": 2.25, "electronic_permittivity": 5.05, "refractive_index_at_589_nm": 2.4, "refractive_index_at_589_nm_by_polarisation": {"at 35° from c": 2.32, "along b": 2.38, "at 36° from a": 2.49}, "birefringence_at_long_wavelengths": 0.077, "birefringence_at_589_nm": 0.17, "abbe_number": null, "onset_of_direct_absorption_at_1_per_μm_eV": 1.63, "onset_above_band_gap_eV": 0.16, "onset_of_direct_absorption_at_10_per_μm_eV": 1.84, "direct_absorption_at_589_nm_per_μm": 18, "efficiency_of_an_ideal_solar_cell_0.5_μm_thick_by_direct_absorption_percent": 27.5}, "ground_state": {"method": "r²SCAN+U+rVV10", "program": "dft", "energy_above_hull_meV_per_atom": 59, "magnetic_order": "ferromagnetic", "kind_of_order_is_decided_in_this_method": false}, "notes_on_the_results": {"notes": ["Every transition is moved up by 1.00 eV, which makes the least direct gap 1.53 eV, as in HSE06. The band gap in HSE06 is 1.47 eV, and without phonons nothing is absorbed between the two.", "The transition across r²SCAN+U+rVV10's least direct gap, at the zone-boundary point k = (0, 1, 0), is weak: its Kane energy 2|p|²/m is 0.04 eV, as a mean over polarisations. The first transition at that point whose mean Kane energy is 1 eV or more lies 2.94 eV higher.", "Some polarisation reaches 1 per μm at 1.55 eV, and at 1.68 eV all of them do, a spread of 0.13 eV. The first polarisation lies along a and the last along b, 90° apart.", "Up to 9 eV, the mean ε₂, smoothed by 0.1 eV, has peaks of 4.4 at 2.0 eV, 2.6 at 3.2 eV, 3.1 at 4.4 eV and 2.5 at 6.2 eV.", "Light of 589 nm lies above the direct gap, so the index there is the real part of a complex one, which we haven't tested and which can change fast with the wavelength. The mean index doesn't rise from 656 nm to 486, where it is 2.90 and 2.03, so it has no Abbe number.", "Sunlight (AM1.5G) offers 30.2 mA/cm² above the band gap of 1.47 eV, of which a film 500 nm thick on a mirror, with no reflection at its front, absorbs 25.6 by direct transitions. With only the radiative loss of a perfect absorber with that gap, a film's efficiency would be 27.5%. That is as uncertain as the absorption near the edge.", "The shift exceeds the gap that it corrects, so the strength of the absorption near the edge is uncertain. Where that absorption is strong, the index is uncertain too, even at long wavelengths. In a magnet one shift for all transitions is crude, and those within an ion's own shell, which colour many such crystals, are missing.", "The remaining notes are on the crystal's structure and ground state.", "The crystal's relaxation began in space group P312 with 9 atoms in the primitive cell, and didn't keep that symmetry.", "The magnetic order is undecided, since the lowest states are too close to rank with confidence.", "The gap depends on the order: in r²SCAN+U+rVV10 and on the same k-points, another state, with opposed spins and no net moment, has a gap that is 0.23 eV wider."]}, "run_times": {"this_property": ["HSE06 single point with band energies (9 atoms, 36 k-points, bands at 6 k-points, spin-polarised): 48 s on 16 vCPUs (Intel Xeon).", "r²SCAN+U+rVV10 single point with independent-particle optics (9 atoms, 192 k-points, 96-point k-mesh for the optics, 83 bands, k·p interpolation between the k-points, spin-polarised): 49 s on 16 vCPUs (Intel Xeon).", "r²SCAN+U+rVV10 single point with independent-particle optics (9 atoms, 192 k-points, 1 k-point for the optics, 20 empty bands, spin-polarised): 52 s on 16 vCPUs (Intel Xeon).", "Together these used 40 vCPU-minutes."]}}